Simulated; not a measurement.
{"formula": "MnPt8Zn2", "space_group": "C2/m", "property": "orbital make-up of the electronic states", "method": {"name": "r²SCAN, with Löwdin's projections of the states", "program": "our DFT code", "known_error": "In our tests on 61 crystals, our DFT code and VASP agreed within 0.05 eV on a centre and 1 point on a share nine times in ten, but another choice of orbitals often changes a share by 10 to 60% of itself, and typically moves a centre by 0.1 eV, or by 0.3 for an early metal's d and 0.7 for a metal's p."}, "notes": ["Our DFT code projects the states on free atoms' orbitals, made orthogonal by Löwdin's method, and our own script averages over energy, so counts and shares are approximate.", "A shell's centre is the mean energy of the middle 80% of its filled states, over all its element's atoms, and its marks are the means around their 10% and 90% points. Its count includes its share of the bonds, so a formally empty shell has one too.", "In our tests against measurement (in arXiv:1505.05245 and arXiv:2007.11150), r²SCAN put the d states of Zn and Cd 1.6 to 3.2 eV too high.", "Energies are from the Fermi level, and states are counted down to −12 eV, or −17 for Zn 3d. A shell may have gaps between its marks, so its centre is a mean and needn't be a level. Weight in a distant band can pull a mark far out, and the centre too.", "Densities of states are of both spins, and are converged to about 5%, except beside narrow peaks and in dips. Those at the Fermi level are averaged over about 0.1 eV, so beside a steep edge they take in its tail.", "The rest of the states lies in shells that aren't named, such as most elements' outer s, or in no orbital, as between the atoms. Most metals' empty p shells aren't projected on, so their neighbours' counts and shares take in part of that weight.", "These states are calculated without spin–orbit coupling, which would split Pt 5d.", "The remaining notes are on the crystal's structure and ground state.", "r²SCAN can give a metal moments that are too large, or that the real one lacks, and can choose the wrong order."], "structure": {"cell": {"a": 13.972, "b": 3.935, "c": 6.202, "beta": 106.46}, "sites": [["Mn", "2a", 0, 0, 0], ["Pt", "4i", 0.0971, 0, 0.4549], ["Pt", "4i", 0.1803, 0, 0.919], ["Pt", "4i", 0.3605, 0, 0.8076], ["Pt", "4i", 0.4537, 0, 0.2749], ["Zn", "4i", 0.2742, 0, 0.3561]], "relaxed_in": "r²SCAN", "starting_structure": "a calculated one from the Alexandria database"}, "values": {"filled_shells": {"Mn 3d": {"electrons_per_atom": 5.5, "centre_eV": -3.01, "lower_mark_eV": -5.3, "upper_mark_eV": -1.1}, "Pt 5d": {"electrons_per_atom": 9.1, "centre_eV": -3.36, "lower_mark_eV": -6.0, "upper_mark_eV": -0.9}, "Zn 3d": {"electrons_per_atom": 10.0, "centre_eV": -7.33, "lower_mark_eV": -7.7, "upper_mark_eV": -6.1}}, "states_at_the_fermi_level_per_eV_per_atom": 0.63, "mean_states_per_eV_per_atom_in_ranges_from_the_fermi_level": {"−1.5 to 0 eV": 0.97, "−0.3 to 0 eV": 0.64, "0 to 0.3 eV": 0.61, "0 to 1.5 eV": 0.42}, "shares_at_the_fermi_level_percent": {"Pt 5d": 83, "Mn 3d": 3, "the rest": 14}, "states_at_the_fermi_level_per_eV_per_atom_of_its_element": {"Mn 3d": 0.19, "Pt 5d": 0.72, "Zn 3d": 0.01}}, "ground_state": {"method": "r²SCAN", "program": "our DFT code", "energy_above_hull_meV_per_atom": 52, "magnetic_order": "antiferromagnetic"}, "notes_on_the_results": {"notes": ["Within 1.5 eV of the Fermi level the density of states, per eV and atom and averaged over about 0.1 eV, is highest (1.29) at the lower end of that range. Within 1.5 eV of the Fermi level it is lowest (0.31) at +1.35 eV."]}, "run_times": {"this_property": ["Our DFT code, r²SCAN single point with density of states (22 atoms, 10×10×10 k-mesh, 17×17×17 k-mesh for the density of states, spin-polarised): 20 min on 16 vCPUs (AMD EPYC)."]}}